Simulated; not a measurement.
{"formula": "CuPdSe4", "space_group": "C2/m", "property": "orbital make-up of the electronic states", "method": {"name": "r²SCAN, with Löwdin's projections of the states", "program": "our DFT code", "known_error": "In our tests on 61 crystals, our DFT code and VASP agreed within 0.05 eV on a centre and 1 point on a share nine times in ten, but another choice of orbitals often changes a share by 10 to 60% of itself, and typically moves a centre by 0.1 eV, or by 0.3 for an early metal's d and 0.7 for a metal's p."}, "notes": ["Our DFT code projects the states on free atoms' orbitals, made orthogonal by Löwdin's method, and our own script averages over energy, so counts and shares are approximate.", "A shell's centre is the mean energy of the middle 80% of its filled states, over all its element's atoms, and its marks are the means around their 10% and 90% points. Its count includes its share of the bonds, so a formally empty shell has one too.", "Energies are from the Fermi level, and states are counted down to −12 eV, or −17 for Se 4p. A shell may have gaps between its marks, so its centre is a mean and needn't be a level. Weight in a distant band can pull a mark far out, and the centre too.", "Densities of states are of both spins, and are converged to about 5%, except beside narrow peaks and in dips. Those at the Fermi level are averaged over about 0.1 eV, so beside a steep edge they take in its tail.", "The rest of the states lies in shells that aren't named, such as most elements' outer s, or in no orbital, as between the atoms. Most metals' empty p shells aren't projected on, so their neighbours' counts and shares take in part of that weight.", "These states are calculated without spin–orbit coupling, which would split Se 4p."], "values": {"filled_shells": {"Cu 3d": {"electrons_per_atom": 9.5, "centre_eV": -3.26, "lower_mark_eV": -4.5, "upper_mark_eV": -2.1}, "Pd 4d": {"electrons_per_atom": 8.8, "centre_eV": -3.93, "lower_mark_eV": -5.7, "upper_mark_eV": -2.1}, "Se 4p": {"electrons_per_atom": 4.3, "centre_eV": -3.53, "lower_mark_eV": -6.0, "upper_mark_eV": -0.9}}, "states_at_the_fermi_level_per_eV_per_atom": 0.37, "mean_states_per_eV_per_atom_in_ranges_from_the_fermi_level": {"−1.5 to 0 eV": 0.47, "−0.3 to 0 eV": 0.4, "0 to 0.3 eV": 0.41, "0 to 1.5 eV": 0.56}, "shares_at_the_fermi_level_percent": {"Se 4p": 74, "Pd 4d": 10, "Cu 3d": 10, "the rest": 7}, "states_at_the_fermi_level_per_eV_per_atom_of_its_element": {"Cu 3d": 0.21, "Pd 4d": 0.22, "Se 4p": 0.41}}, "structure": {"cell": {"a": 11.442, "b": 3.726, "c": 6.491, "beta": 122.15}, "sites": [["Cu", "2a", 0, 0, 0], ["Pd", "2d", 0, 0.5, 0.5], ["Se", "4i", 0.1251, 0, 0.4328], ["Se", "4i", 0.355, 0, 0.0436]], "relaxed_in": "r²SCAN", "starting_structure": "a calculated one from the Alexandria database"}, "ground_state": {"method": "r²SCAN", "program": "our DFT code", "energy_above_hull_meV_per_atom": 68, "magnetic_order": "none"}, "notes_on_the_results": {"notes": ["Within 1.5 eV of the Fermi level the density of states, per eV and atom and averaged over about 0.1 eV, is highest (0.66) at the lower end of that range. Within 1.5 eV of the Fermi level it is lowest (0.37) at −0.80 eV.", "The remaining notes are on the crystal's structure and ground state.", "Another structure of this formula, one from Alexandria in space group P2/c, lies 18 meV per atom below the crystal."]}, "run_times": {"this_property": ["Our DFT code, r²SCAN single point with density of states (6 atoms, 11×11×11 k-mesh, 20×20×20 k-mesh for the density of states): 57 s on 16 vCPUs (AMD EPYC)."]}}